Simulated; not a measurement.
{"formula": "Ni2Sc2O7", "space_group": "Fd-3m", "property": "relaxed structure and formation energy", "method": {"name": "r²SCAN", "program": "dft", "known_error": "On oxides and halides in our tests, it missed measured formation enthalpies by 0.07 eV per atom and volumes by 1% on average. Its competing phases and elements may have used any of our builds. Put on one zero, their energies agreed within 0.13 meV per atom in nine of ten, but about one magnetic run in fifty ended in another state."}, "notes": ["A learned potential took the relaxation's first steps, and DFT finished it. No distortion of lower symmetry was looked for, except any that an order of spins or orbitals brings, so the crystal may be unstable against one.", "The hull is built from a list of measured and predicted phases of these elements, in the same method. Most of those were relaxed by a learned potential and then loosely by DFT, which in a few left the potential's cell as it was.", "In our tests the cohesive energies of 22 transition metals missed by 0.4 eV per atom on average, and a compound carries its elements' errors in proportion.", "A label such as O1 counts that element's sites, in the structure's order.", "Our list of phases has no other structure of this formula, so none was compared."], "structure": {"origin_choice": 2, "cell": {"a": 9.449}, "sites": [["Ni", "16c", 0, 0, 0], ["Sc", "16d", 0.5, 0.5, 0.5], ["O", "8b", 0.375, 0.375, 0.375], ["O", "48f", 0.335, 0.125, 0.125]], "relaxed_in": "r²SCAN", "before_relaxation": {"source": "a guess, made by putting other elements into another crystal's structure, and relaxing or resizing it with learned potentials", "space_group": "Fd-3m", "origin_choice": 2, "cell": {"a": 9.469}, "sites": [["Ni", "16c", 0, 0, 0], ["Sc", "16d", 0.5, 0.5, 0.5], ["O", "8b", 0.375, 0.375, 0.375], ["O", "48f", 0.3345, 0.125, 0.125]]}}, "values": {"formation_energy_eV_per_atom": -2.273, "energy_above_hull_meV_per_atom": 0, "cohesive_energy_eV_per_atom": 5.66, "band_gap_eV": 1.01, "gap_is_direct": false, "least_direct_gap_eV": 1.2, "density_g_per_cm3": 5.03, "volume_Å3_per_atom": 9.59, "magnetic_order": "none", "dimensions_of_bonding": 3, "is_polar": false, "nearest_neighbours_Å": {"Ni–O": 1.85, "Sc–O": 2.05}, "neighbours": {"Ni": "6 O at 1.85 Å [NiO₆ octahedron, angles 82 to 98°]", "Sc": "8 O (2 at 2.05 and 6 at 2.29 Å)", "O1": "4 Sc at 2.05 Å", "O2": "2 Ni at 1.85 Å (129° apart) and 2 Sc at 2.29 Å"}, "shortest_distances_of_other_pairs_Å": {"Ni–Ni": 3.34, "Ni–Sc": 3.34, "Sc–Sc": 3.34}, "lowest_mixture_of_other_formulas": [{"formula": "Ni2O3", "space_group": "R-3c", "share_of_atoms": 0.455, "formation_energy_eV_per_atom": -1.069, "structure_is_by_analogy": true}, {"formula": "Sc2O3", "space_group": "Ia-3", "share_of_atoms": 0.455, "formation_energy_eV_per_atom": -3.857, "structure_is_from": "the Materials Project"}, {"formula": "O2", "space_group": "C2/m", "share_of_atoms": 0.091, "formation_energy_eV_per_atom": -0.028, "structure_is_from": "the Materials Project"}]}, "notes_on_the_results": {"notes": ["Through its 6 O, Ni shares edges with 6 Sc, and corners with 6 Ni (Ni–O–Ni 129°). Through its 8 O, Sc shares edges with 6 Ni and 6 Sc.", "The formation energy is relative to ferromagnetic fcc Ni, hcp Sc (ferromagnetic in r²SCAN, unlike the real metal; the moments lower that metal by about 40 meV per Sc atom) and O₂ molecules.", "The relaxed crystal is itself among the listed phases, one built by analogy with a form of Mn₂Sc₂O₇.", "No moments survive from a start with parallel spins.", "The band gap is indirect, from X to Γ. The least direct gap lies at Γ.", "At its size, the gap in r²SCAN is typically 20 to 40% too narrow, by our tests, and can be under half the real one."]}, "run_times": {"relaxation_and_ground_state": ["The learned potential PET-OMat, first guess at the structure, which DFT may not use (22 atoms): 8 s on 4 vCPUs (AMD EPYC).", "r²SCAN single point, 2 runs (22 atoms): 8 s (6×6×6 k-mesh) and 14 s (4×4×4 k-mesh, spin-polarised) on 4 vCPUs (Intel Xeon).", "r²SCAN relaxation (22 atoms, 5×5×5 k-mesh, 6 steps): 5 s on 16 vCPUs (AMD EPYC).", "r²SCAN single point with band energies, 2 runs (22 atoms, 4×4×4 k-mesh): 13 s (bands at 5 k-points) and 14 s (bands at 20 k-points) on 4 vCPUs (Intel Xeon).", "Together these used 5.1 vCPU-minutes."]}}